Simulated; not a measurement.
{"formula": "NdAsO4", "space_group": "P2_1/c", "property": "dielectric response", "method": {"name": "r²SCAN perturbation theory, at 0 K", "program": "our DFT code", "known_error": "In our tests against measurements, in r²SCAN, electronic permittivities of main-group and closed-shell compounds were typically 4% too high (65 crystals), and static ones under 20 were 4% off (85, mostly measured at room temperature); in oxides with 4f in the core, three electronic ones were within 7% and four static ones under 30 were 1 to 22% off."}, "notes": ["The indices and the reflectance, at normal incidence, hold well below the gap and above the vibrations, and the polarisability is by Clausius and Mossotti's relation. A single permittivity is a mean over directions, and the single index and the reflectance follow from the mean electronic permittivity. The principal indices are listed lowest first, and the birefringence is their spread.", "Tensors have x along a and y in the plane of a and b, and a Born tensor is that of the atom at its site's listed position, with a row for each direction of the field. An element's sites are numbered in the structure's order.", "The listed frequencies are harmonic, at Γ and transverse, with each degenerate set given once. Stability away from Γ wasn't calculated.", "The remaining notes are on the crystal's structure and ground state.", "A real form can lie above another if it is made at high pressure or temperature. DFT can also misrank two forms, as r²SCAN puts rutile above anatase, and hcp Co above bcc.", "Nd is calculated as trivalent, with its 4f electrons held in the core, so their moment and levels are left out. Its PAW file is pslibrary's, regenerated with an added f projector that was set by agreement with VASP.", "The gap in r²SCAN is usually too narrow, but the 4f levels that are left out, above all Pr's and Tb's, can really lie inside a wide gap, and make the real one narrower still."], "structure": {"cell": {"a": 6.692, "b": 7.127, "c": 8.307, "beta": 126.28}, "sites": [["Nd", "4e", 0.1849, 0.1519, 0.2811], ["As", "4e", 0.3106, 0.6619, 0.1975], ["O", "4e", 0.1075, 0.6573, 0.6084], ["O", "4e", 0.1731, 0.0038, 0.7463], ["O", "4e", 0.3483, 0.6064, 0.0191], ["O", "4e", 0.3931, 0.212, 0.1154]], "relaxed_in": "r²SCAN", "starting_structure": "a calculated one from the Materials Project"}, "values": {"static_permittivity": 12.0, "electronic_permittivity": 3.57, "ionic_permittivity": 8.42, "refractive_index": 1.89, "principal_refractive_indices": [1.864, 1.867, 1.937], "birefringence": 0.073, "reflectance_below_the_gap": 0.095, "electronic_polarisability_Å3_per_formula_unit": 8.79, "static_permittivity_tensor": [[14.5, 0, -0.3], [0, 10.5, 0], [-0.3, 0, 10.9]], "electronic_permittivity_tensor": [[3.75, 0, 0.01], [0, 3.47, 0], [0.01, 0, 3.48]], "born_charges_e": [{"site": "Nd", "mean": 4.15, "tensor": [[4.13, 0.33, -0.05], [-0.01, 4.17, -0.06], [-0.07, -0.16, 4.15]]}, {"site": "As", "mean": 3.55, "tensor": [[4.0, -0.06, -0.04], [-0.05, 3.37, 0.13], [-0.01, 0.07, 3.28]]}, {"site": "O1", "mean": -1.96, "tensor": [[-1.73, -0.4, -0.14], [-0.44, -2.25, -0.07], [-0.11, 0.01, -1.91]]}, {"site": "O2", "mean": -1.93, "tensor": [[-2.23, 0.29, 0.07], [0.39, -2.42, -0.15], [0.1, -0.28, -1.15]]}, {"site": "O3", "mean": -1.93, "tensor": [[-2.12, 0.23, 0.27], [0.2, -1.57, -0.55], [0.32, -0.43, -2.09]]}, {"site": "O4", "mean": -1.88, "tensor": [[-2.05, 0.02, -0.11], [0.04, -1.29, 0.5], [-0.23, 0.5, -2.28]]}], "infrared_active_frequencies_cm-1": [83, 86, 111, 139, 146, 160, 162, 179, 187, 188, 223, 229, 234, 254, 264, 300, 329, 342, 382, 410, 415, 442, 445, 462, 492, 783, 798, 810, 815, 841, 842, 862, 878], "permittivity_that_each_adds": [0.11, 1.04, 0.1, 0.17, 0.91, 0.94, 0.23, 0.51, 1.09, 0.97, 0.0, 0.13, 0.0, 0.02, 0.0, 0.01, 0.06, 0.43, 0.28, 0.3, 0.03, 0.06, 0.34, 0.09, 0.0, 0.22, 0.03, 0.18, 0.01, 0.02, 0.01, 0.12, 0.0], "other_optical_frequencies_cm-1": [72, 81, 99, 107, 123, 124, 133, 144, 158, 161, 162, 187, 199, 211, 220, 239, 259, 283, 323, 333, 364, 399, 414, 421, 429, 447, 465, 489, 804, 817, 821, 843, 844, 849, 864, 876], "highest_polar_longitudinal_frequency_cm-1": 921}, "ground_state": {"method": "r²SCAN", "program": "our DFT code", "energy_above_hull_meV_per_atom": 9, "magnetic_order_without_4f_moments": "none"}, "notes_on_the_results": {"notes": ["Of the 8.42 that the ions add to the mean permittivity, 1.09 comes from the vibration at 187 cm⁻¹ (kinetic energy 47% Nd and 45% O), 1.04 from that at 86 cm⁻¹ (54% Nd, 24% O and 22% As) and 0.97 from that at 188 cm⁻¹ (38% Nd, 33% O and 29% As). The lowest vibration that adds 0.1 or more is at 83 cm⁻¹ (78% Nd, 12% O and 11% As), and adds 0.11. The polar vibrations' mean frequency, weighted by what each adds and taken over inverse squares, is 155 cm⁻¹.", "The lowest optical vibration's kinetic energy is 61% Nd and 32% O, and the highest one's 83% O and 17% As.", "The structure's symmetry forbids piezoelectricity.", "The remaining notes are on the crystal's structure and ground state.", "The crystal lies 9 meV per atom above another structure of this formula, one from the Materials Project in space group I4_1/a."]}, "run_times": {"this_property": ["Our DFT code, r²SCAN DFPT Γ-point phonons, permittivity and Born charges with their ground state (24 atoms, 36 k-points, 4×4×4 k-mesh for the field's response in a reduced basis): 34 min on 4 vCPUs (AMD EPYC 9R45)."]}}